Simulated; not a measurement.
{"formula": "SrPd2Bi2", "space_group": "P2_1/m", "property": "surface energy and work function", "of": {"face": "(0 0 1)", "terminations": ["Sr, with Bi at 1.26 Å beneath it as cut", "Pd, with Bi at 1.35 Å beneath it as cut"]}, "method": {"name": "r²SCAN+rVV10 on a slab", "program": "dft", "known_error": "In our r²SCAN tests, work functions were 0.2 eV too low on average and up to 0.7 (37 faces of 16 crystals), and five elements' mean surface energies within 21% of measurement; compounds' are untested."}, "notes": ["The surface stress is rough: in our test on one face of a metal, it went from 0.8 to 1.9 N/m with the mesh and the thickness.", "The cut breaks 17.1 Sr–Bi (3.66 to 3.80 Å), 17.1 Sr–Pd (3.70 to 3.71 Å) and 4.3 Pd–Bi (2.70 Å) bonds per nm², for the two new faces together.", "The slab's two sides differ, so its energy and stress are their means, and any pair of numbers is in the order of the terminations.", "The slab is bare and stoichiometric. A learned potential (PET-OMat) chose its cut and starting positions, from which r²SCAN+rVV10 relaxed it, with its middle held. A reconstruction may have been missed, and no other thickness was tried.", "The values leave out spin–orbit coupling."], "structure": {"cell": {"a": 4.898, "b": 4.765, "c": 10.77, "beta": 91.87}, "sites": [["Sr", "2e", 0.2387, 0.25, 0.238], ["Pd", "2e", 0.2538, 0.25, 0.6292], ["Pd", "2e", 0.8103, 0.25, 0.0001], ["Bi", "2e", 0.2924, 0.25, 0.8795], ["Bi", "2e", 0.7484, 0.25, 0.5041]], "relaxed_in": "r²SCAN+rVV10", "starting_structure": "a calculated one from the Materials Project", "slab": {"atoms": 10, "thickness_A": 10.8, "surface_cell": {"a": 4.76, "b": 4.9, "gamma": 90.0}}}, "values": {"mean_surface_energy_J_per_m2": 0.95, "work_function_eV": [2.5, 4.37], "mean_tensile_surface_stress_averaged_over_directions_N_per_m": 0.0, "outer_atoms_move_out_from_slab_middle_A": [{"Sr": -0.37}, {"Pd": -0.16}]}, "ground_state": {"method": "r²SCAN+rVV10", "program": "dft", "energy_above_hull_meV_per_atom": 0, "magnetic_order": "none"}, "notes_on_the_results": {"notes": ["Another cut of this face gives 1.05 J/m², as the mean of its two sides."]}, "run_times": {"this_property": ["The learned potential PET-OMat, first guess at the structure, which DFT may not use (10 atoms): 9 s on 4 vCPUs (AMD EPYC).", "The learned potential PET-OMat, screening and relaxations of candidate slabs, 3 runs (at most 112 atoms): from 26 s (1 face) to 3.5 min (15 faces) on 16 vCPUs (Intel Xeon), summing to 4.5 min.", "r²SCAN+rVV10 relaxation in a fixed cell, 4 runs (cell with vacuum): from 20 s (10 atoms, 64 k-points, 4 steps) to 96 s (30 atoms, 32 k-points, 6 steps) on 16 vCPUs (AMD EPYC), summing to 3.9 min.", "r²SCAN+rVV10 single point, 8 runs: from 29 s (10 atoms, 144 k-points, cell with vacuum) to 1.7 min (30 atoms, 72 k-points, cell with vacuum) on 16 vCPUs (AMD EPYC), summing to 6.0 min.", "Together these used 3.9 vCPU-hours.", "These runs were for 4 cuts of its faces together."]}}